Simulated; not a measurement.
{"formula": "ZnSiAsP", "space_group": "Cc", "property": "Seebeck coefficient against doping and temperature", "of": {"carriers": "holes"}, "method": {"name": "Boltzmann equation at a constant relaxation time, on HSE06's bands with spin–orbit coupling, as our own script fitted them to its levels and r²SCAN's", "program": "The DFT code and BoltzTraP2 26.3.1", "known_error": "In our only tests with gaps over 1 eV in r²SCAN, on three oxides and TiCoSb, whose gaps reach 2.2 eV, it fell short of all 14 measured coefficients, typically by a third."}, "notes": ["BoltzTraP2 interpolated the bands from 601 k-points that symmetry leaves distinct, and misses further points near the edges by about 2 meV.", "Each mass is that of one parabolic band with as many holes and the same conductivity or Seebeck coefficient.", "The values without an axis are for grains of all orientations side by side. In so low a symmetry the axes are the conductivity's principal ones, which are found anew at each doping and temperature.", "While one sign of carrier conducts, the coefficient depends on how the relaxation time changes with energy, and not on its length. The second set of values has scattering in proportion to the density of states, which in doped crystals missed measurements by more, nearly always falling short, and sometimes had the wrong sign.", "Doping only moves the Fermi level in the static crystal's bands, which is crude at 10²¹ per cm³. Phonon drag and polarons are left out, and whether the crystal can be so doped or so heated isn't calculated.", "The remaining notes are on the crystal's structure and ground state.", "The gap in r²SCAN is typically 20 to 30% too narrow, by our tests."], "caution": "Some of these results are doubtful; see the notes after them.", "values": {"net_doping_per_cm3": [1e+18, 1e+19, 1e+20, 1e+21], "seebeck_coefficient_microvolt_per_K": {"300 K": [395, 220, 115, 50], "600 K": [562, 370, 207, 94], "900 K": [656, 460, 276, 130]}, "seebeck_coefficient_with_scattering_by_density_of_states_microvolt_per_K": {"300 K": [290, 117, 33, 18], "600 K": [422, 232, 88, 33], "900 K": [512, 317, 146, 50]}, "seebeck_coefficient_by_axis_microvolt_per_K": {"best conducting": {"300 K": [384, 207, 96, 49], "600 K": [535, 343, 184, 93], "900 K": [630, 434, 255, 131]}, "second": {"300 K": [411, 235, 121, 49], "600 K": [574, 380, 212, 95], "900 K": [661, 464, 278, 131]}, "third": {"300 K": [407, 238, 144, 51], "600 K": [603, 410, 241, 92], "900 K": [691, 493, 304, 129]}}, "conductivity_over_relaxation_time_1e18_per_ohm_m_s": {"300 K": [0.074, 0.7, 5.8, 48], "600 K": [0.06, 0.59, 5.5, 47], "900 K": [0.053, 0.53, 5.1, 44]}, "conductivity_over_relaxation_time_by_axis_1e18_per_ohm_m_s": {"best conducting": {"300 K": [0.12, 1.1, 8.1, 52], "600 K": [0.086, 0.83, 7.0, 51], "900 K": [0.066, 0.66, 6.1, 48]}, "second": {"300 K": [0.059, 0.57, 5.4, 46], "600 K": [0.054, 0.54, 5.2, 44], "900 K": [0.049, 0.49, 4.8, 43]}, "third": {"300 K": [0.04, 0.38, 3.9, 45], "600 K": [0.041, 0.41, 4.3, 44], "900 K": [0.043, 0.43, 4.4, 42]}}, "undoped_seebeck_coefficient_microvolt_per_K": {"900 K": -162}, "undoped_seebeck_coefficient_with_scattering_by_density_of_states_microvolt_per_K": {"900 K": -184}, "undoped_seebeck_coefficient_by_axis_microvolt_per_K": {"best conducting": {"900 K": -88}, "second": {"900 K": -232}, "third": {"900 K": -172}}, "undoped_conductivity_over_relaxation_time_1e18_per_ohm_m_s": {"900 K": 9.8e-05}, "undoped_conductivity_over_relaxation_time_by_axis_1e18_per_ohm_m_s": {"best conducting": {"900 K": 0.00011}, "second": {"900 K": 9.8e-05}, "third": {"900 K": 8.8e-05}}, "undoped_carriers_of_each_sign_per_cm3": {"900 K": 810000000000000.0}, "fermi_level_below_the_valence_band_top_eV": {"300 K": [-0.05, 0.02, 0.13, 0.33], "600 K": [-0.17, -0.05, 0.09, 0.32], "900 K": [-0.34, -0.16, 0.03, 0.29]}, "conductivity_mass_in_electron_masses": {"300 K": [0.38, 0.4, 0.48, 0.59], "600 K": [0.47, 0.48, 0.51, 0.61], "900 K": [0.53, 0.53, 0.55, 0.64]}, "seebeck_mass_in_electron_masses": {"300 K": [0.47, 0.53, 0.92, 1.7], "600 K": [0.85, 0.88, 1.1, 1.7], "900 K": [1.2, 1.2, 1.3, 1.7]}, "highest_power_factor_over_relaxation_time_1e10_W_per_m_K2_s": {"300 K": 12, "600 K": 41, "900 K": 75}, "doping_at_that_power_factor_per_cm3": {"300 K": 1e+21, "600 K": 1e+21, "900 K": 1e+21}, "seebeck_coefficient_at_that_power_factor_microvolt_per_K": {"300 K": 50, "600 K": 94, "900 K": 130}, "with_a_coefficient_of_at_least_100_microvolt_per_K": {"highest_power_factor_over_relaxation_time_1e10_W_per_m_K2_s": {"300 K": 8.8, "600 K": 40}, "doping_at_that_power_factor_per_cm3": {"300 K": 2e+20, "600 K": 8e+20}, "seebeck_coefficient_at_that_power_factor_microvolt_per_K": {"300 K": 101, "600 K": 102}}, "gap_of_these_bands_eV": 1.78}, "structure": {"cell": {"a": 7.771, "b": 7.766, "c": 6.576, "beta": 125.75}, "sites": [["Zn", "4a", 0, 0.1338, 0], ["Si", "4a", 0.0137, 0.3803, 0.4998], ["As", "4a", 0.1403, 0.1307, 0.7499], ["P", "4a", 0.1256, 0.3842, 0.2502]], "relaxed_in": "r²SCAN", "starting_structure": "a calculated one from the Open Quantum Materials Database"}, "ground_state": {"method": "r²SCAN", "program": "dft", "energy_above_hull_meV_per_atom": 4, "magnetic_order": "none"}, "notes_on_the_results": {"notes": ["The bands are r²SCAN's, corrected by a fit to HSE06's own levels at 59 k-points. Near the edges the fit misses a point that is left out of it by about 4 meV, on average.", "The bands have a gap of 1.78 eV, against a gap of 1.40 eV in r²SCAN with spin–orbit coupling.", "Within 0.3 eV of their top, the valence bands have maxima at Γ (one valley) and at Γ (one valley, 0.14 eV lower).", "The undoped values hang on the gap, and the coefficient above all on the assumption that electrons and holes have the same relaxation time. At 900 K they hold only for a perfect crystal, since a real one's defects can outnumber so few carriers. At 900 K the coefficient can be tens of μV/K off, since the sums count no state over 18 kT from the Fermi level. At 300 and 600 K the gap is too wide for the sums to give them.", "The highest power factor is sought among the dopings of 10¹⁷ to 10²¹ per cm³ that give the coefficient the carriers' own sign, and leave the Fermi level within 0.5 eV of the gap. At 300, 600 and 900 K it is still rising at one of those limits. At 300 and 600 K its coefficient is under 100 μV/K in size, so the carriers' own conduction of heat would leave a poor thermoelectric."]}, "run_times": {"this_property": ["r²SCAN+SOC single point with band energies, 8 runs (8 atoms, 60 k-points): from 8 s (bands at 31 k-points) to 28 s (bands at 136 k-points) on 16 vCPUs (AMD EPYC), summing to 2.5 min.", "Gaussian-process model of a hybrid's correction to the bands, 3 runs: 3 s each on 4 vCPUs (AMD EPYC), summing to 9 s.", "HSE06+SOC single point with band energies, 2 runs (8 atoms, 32 k-points, light settings): 1.8 min (bands at 20 k-points) and 2.3 min (bands at 26 k-points) on 16 vCPUs (AMD EPYC).", "BoltzTraP2, band interpolation and Boltzmann transport (8 atoms, 16 bands, 601 irreducible k-points): 39 s on 4 vCPUs (AMD EPYC).", "BoltzTraP2, band interpolation and search for valleys (8 atoms, 16 bands, 601 irreducible k-points): 35 s on 4 vCPUs (AMD EPYC).", "Together these used 1.9 vCPU-hours."]}}